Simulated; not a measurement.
{"formula": "Cs3NaMo2O8", "space_group": "P-3m1", "property": "surface energy and band edges", "of": {"face": "(0 0 0 1)", "termination": "half a plane of Cs, with O at 0.19 Å beneath it as cut"}, "method": {"name": "r²SCAN on a slab, with HSE06 for the band edges that are marked so", "program": "dft", "known_error": "In our tests on ten faces, ionisation energies were on average 0.4 eV off in HSE06 and 0.8 in r²SCAN, and up to 1.1 and 1.7 too low (MgO), and seven faces' affinities 0.3 and 0.4 eV off on average, and up to 0.9 and 1.2; the surface energy is untested."}, "notes": ["The band edges are the crystal's own, and leave out the face's states in the gap.", "The cut leaves half of one plane on each side, and a face that ends in a whole plane can have very different values.", "The cut breaks 23.0 Cs–O (2.91 to 3.66 Å) bonds per nm², for the two new faces together.", "The slab is bare and stoichiometric. A learned potential (PET-OMat) chose its cut and starting positions, from which r²SCAN relaxed it, with its middle held. A reconstruction may have been missed.", "The remaining notes are on the crystal's structure and ground state.", "In a wide-gap oxide of Ti, V, Nb, Ta, Mo or W, the gap in r²SCAN is typically 0 to 15% below the measured edge of absorption, by our tests."], "structure": {"cell": {"a": 6.336, "c": 8.24}, "sites": [["Cs", "1a", 0, 0, 0], ["Cs", "2d", "1/3", "2/3", 0.3304], ["Na", "1b", 0, 0, 0.5], ["Mo", "2d", "1/3", "2/3", 0.7642], ["O", "2d", "1/3", "2/3", 0.977], ["O", "6i", 0.1815, 0.8185, 0.6889]], "relaxed_in": "r²SCAN", "starting_structure": "a calculated one from the Open Quantum Materials Database", "slab": {"atoms": 84, "thickness_A": 24.7, "surface_cell": {"a": 6.34, "b": 10.97, "gamma": 90.0}}}, "values": {"surface_energy_J_per_m2": 0.3, "ionisation_energy_eV": 6.7, "electron_affinity_eV": 1.7, "ionisation_energy_hse06_eV": 7.45, "electron_affinity_hse06_eV": 1.36, "gap_at_face_eV": 4.87, "filled_surface_states_above_valence_top_eV": 0.12, "tensile_surface_stress_averaged_over_directions_N_per_m": 0.0, "outer_atoms_move_out_from_slab_middle_A": {"Cs": -0.28}}, "ground_state": {"method": "r²SCAN", "program": "dft", "energy_above_hull_meV_per_atom": 4, "magnetic_order": "none"}, "notes_on_the_results": {"notes": ["Another cut of this face gives 0.27 J/m²."]}, "run_times": {"this_property": ["The learned potential PET-OMat, first guess at the structure, which DFT may not use (14 atoms): 7 s on 4 vCPUs (AMD EPYC).", "The learned potential PET-OMat, screening and relaxations of candidate slabs, 3 runs (at most 128 atoms): from 1.7 min (1 face) to 10 min (12 faces) on 16 vCPUs (AMD EPYC), summing to 17 min.", "r²SCAN relaxation in a fixed cell, 10 runs (cell with vacuum): from 28 s (56 atoms, 6 k-points, 5 steps) to 2.4 min (140 atoms, 4 k-points, 7 steps) on 16 vCPUs (AMD EPYC), summing to 9.4 min.", "r²SCAN single point, 15 runs (cell with vacuum): from 17 s (56 atoms, 4 k-points) to 2.9 min (140 atoms, 8 k-points) on 16 vCPUs (AMD EPYC), summing to 11 min.", "r²SCAN single point, 4 runs: from 13 s (14 atoms, 48 k-points) to 48 s (28 atoms, 48 k-points) on 4 vCPUs (AMD EPYC), summing to 1.8 min.", "r²SCAN single point with band energies, 5 runs (cell with vacuum): from 91 s (84 atoms, 8 k-points, bands at 14 k-points) to 4.2 min (140 atoms, 8 k-points, bands at 10 k-points) on 16 vCPUs (AMD EPYC), summing to 12 min.", "r²SCAN single point with band energies, 2 runs (14 atoms, bands at 1 k-point): 7 s (18 k-points) and 7 s (36 k-points) on 4 vCPUs (AMD EPYC).", "HSE06 single point with band energies (14 atoms, 18 k-points, bands at 1 k-point): 9 s on 16 vCPUs (AMD EPYC).", "HSE06 single point, 5 runs (cell with vacuum): from 78 s (56 atoms, 4 k-points) to 1.9 min (84 atoms, 2 k-points) on 16 vCPUs (AMD EPYC), summing to 8.1 min.", "Together these used 16 vCPU-hours.", "These runs were for 5 cuts of its faces together."]}}